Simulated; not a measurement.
{"formula": "Ba4ScIr3O12", "space_group": "R-3m", "property": "relaxed structure and formation energy", "method": {"name": "r²SCAN", "program": "Our DFT code, and our DFT code for spin–orbit coupling, in r²SCAN's locally collinear form", "known_error": "On oxides and halides in our tests, it missed measured formation enthalpies by 0.07 eV per atom and volumes by 1% on average. Its competing phases and elements may have used any of our builds. Put on one zero, their energies agreed within 0.13 meV per atom in nine of ten, but about one magnetic run in fifty ended in another state."}, "notes": ["A learned potential took the relaxation's first steps, and DFT finished it. No distortion of lower symmetry was looked for, except any that an order of spins or orbitals brings, so the crystal may be unstable against one.", "The hull is built from a list of measured and predicted phases of these elements, in the same method. Most of those were relaxed by a learned potential and then loosely by DFT, which in a few left the potential's cell as it was.", "In our tests the cohesive energies of 22 transition metals missed by 0.4 eV per atom on average, and a compound carries its elements' errors in proportion.", "The states at the Fermi level are averaged over about 0.1 eV.", "A label such as Ba1 counts that element's sites, in the structure's order.", "The formation energy is relative to bcc Ba, hcp Sc (ferromagnetic in r²SCAN, unlike the real metal; the moments lower that metal by about 40 meV per Sc atom), fcc Ir and O₂ molecules.", "Our list of phases has no other structure of this formula, so none was compared.", "Without a U, r²SCAN can turn an insulating oxide or halide with moments into a metal.", "The magnetic orders were compared without spin–orbit coupling, which is strong on Ir, and can change which is lowest.", "r²SCAN can give a metal moments that are too large, or that the real one lacks, and can choose the wrong order."], "caution": "Some of these results are doubtful; see the notes after them.", "values": {"formation_energy_eV_per_atom": -2.246, "energy_above_hull_meV_per_atom": 0, "cohesive_energy_eV_per_atom": 5.63, "band_gap_eV": 0.0, "states_at_fermi_level_per_eV_per_atom": 0.38, "unenhanced_sommerfeld_coefficient_mJ_per_K2_per_mol_of_atoms": 0.9, "density_g_per_cm3": 8.09, "volume_Å3_per_atom": 13.99, "magnetic_order": "antiferromagnetic", "kind_of_order_is_decided_in_this_method": true, "net_moment_μB_per_formula_unit": 0.0, "formation_energy_with_spin_orbit_eV_per_atom": -2.263, "band_gap_with_spin_orbit_eV": 0.0, "states_at_fermi_level_with_spin_orbit_per_eV_per_atom": null, "dimensions_of_bonding": 3, "is_polar": false, "nearest_neighbours_Å": {"Ir–O": 1.96, "Sc–O": 2.09, "Ba–O": 2.87}, "neighbours": {"Ba1": "12 O (6 at 2.90, 3 at 2.99 and 3 at 3.01 Å) [BaO₁₂ anticuboctahedron]", "Ba2": "12 O (3 at 2.87, 6 at 2.90 and 3 at 2.95 Å) [BaO₁₂ cuboctahedron]", "Sc": "6 O at 2.09 Å [ScO₆ octahedron]", "Ir1": "6 O at 2.02 Å and 2 Ir at 2.53 Å [IrO₆ octahedron, angles 86 to 94°]", "Ir2": "6 O (3 at 1.96 and 3 at 2.04 Å) and 1 Ir at 2.53 Å [IrO₆ octahedron, angles 85 to 92°]", "O1": "2 Ir at 2.02 and 2.04 Å (77° apart) and 4 Ba (1 at 2.87, 2 at 2.90 and 1 at 2.99 Å)", "O2": "1 Ir at 1.96 Å, 1 Sc at 2.09 Å (Ir–O–Sc 179°) and 4 Ba (2 at 2.90, 1 at 2.95 and 1 at 3.01 Å)"}, "shortest_distances_of_other_pairs_Å": {"Ba–Ir": 3.49, "Ba–Sc": 3.58}, "lowest_mixture_of_other_formulas": [{"formula": "BaIrO3", "space_group": "Pnma", "share_of_atoms": 0.5, "formation_energy_eV_per_atom": -1.826, "structure_is_from": "our own calculations"}, {"formula": "Ba2ScIrO6", "space_group": "Fm-3m", "share_of_atoms": 0.5, "formation_energy_eV_per_atom": -2.644, "structure_is_from": "the Materials Project"}], "energy_above_that_mixture_meV_per_atom": -11}, "structure": {"cell": {"a": 5.798, "c": 28.837}, "sites": [["Ba", "6c", 0, 0, 0.1265], ["Ba", "6c", 0, 0, 0.2889], ["Sc", "3a", 0, 0, 0], ["Ir", "3b", 0, 0, 0.5], ["Ir", "6c", 0, 0, 0.4122], ["O", "18h", 0.1579, 0.8421, 0.4566], ["O", "18h", 0.1621, 0.8379, 0.6256]], "relaxed_in": "r²SCAN", "before_relaxation": {"source": "a guess, made by putting other elements into another crystal's structure, and relaxing or resizing it with learned potentials", "space_group": "R-3m", "cell": {"a": 5.808, "c": 28.731}, "sites": [["Ba", "6c", 0, 0, 0.1268], ["Ba", "6c", 0, 0, 0.2891], ["Sc", "3a", 0, 0, 0], ["Ir", "3b", 0, 0, 0.5], ["Ir", "6c", 0, 0, 0.4128], ["O", "18h", 0.159, 0.841, 0.4568], ["O", "18h", 0.1623, 0.8377, 0.6252]]}}, "notes_on_the_results": {"notes": ["The values with spin–orbit coupling rest on a further run, with no atom moved and the spins started along c. All the others leave it out. In our tests on six compounds, our DFT code and VASP differed by 0.01 eV per atom on average in the coupling's effect on the formation energy. The states vary steeply with energy near the Fermi level, so their average can be far from the density at that level itself.", "Through its 12 O, Ba1 shares faces with 7 Ba, 1 Sc and 6 Ir, and corners with 9 Ba and 3 Ir. Through its 12 O, Ba2 shares faces with 7 Ba, 3 Sc and 4 Ir, and corners with 9 Ba and 3 Ir. Through its 6 O, Sc shares faces with 8 Ba, and corners with 6 Ir. Through its 6 O, Ir1 shares faces with 6 Ba and 2 Ir, and corners with 6 Ba. Through its 6 O, Ir2 shares faces with 7 Ba and 1 Ir, and corners with 3 Ba and 3 Sc.", "The BaIrO₃ in the mixture lies 11 meV per atom below a measured form, which is in space group C2/m (COD 4124001).", "The relaxed crystal is itself among the listed phases, one built by analogy with a form of Ba₄NdIr₃O₁₂.", "The Ir ions lie on a symmetry axis and, by a rough count from the net moment, may have their d level partly filled. Uniform strains that split it led to no clearly lower state, but no run started from a Jahn–Teller distortion that alternates from ion to ion. So r²SCAN could have missed a gap that needs such a distortion, or an order of the orbitals or charges.", "With spin–orbit coupling, Ir's spin density can point many ways within each atom, and r²SCAN has no unique form for that. The run with it takes the locally collinear form, which follows the spin's direction at each point. The gap and Ir's spin can depend strongly on that choice, and on the code. The projected form, which is our DFT code's default and takes only the spin along one axis, tends to give narrower gaps, and the multicollinear form wider ones. None is known to be the most accurate. We haven't tested this form's energies or densities of states against another code.", "No value is given for the states at the Fermi level with spin–orbit coupling, since the states vary too steeply with energy there for an average to describe them."]}, "run_times": {"relaxation_and_ground_state": ["The learned potential PET-MAD, first guess at the structure, which DFT may not use (20 atoms): 13 s on 4 vCPUs (AMD EPYC).", "Our DFT code, r²SCAN single point, 3 runs (20 atoms): from 13 s (108 k-points, light settings) to 17 s (64 k-points, spin-polarised, light settings) on 4 vCPUs (AMD EPYC), summing to 46 s.", "Our DFT code, r²SCAN single point, 19 runs (spin-polarised): from 6 s (20 atoms, 64 k-points, light settings) to 36 s (40 atoms, 196 k-points) on 16 vCPUs (AMD EPYC), summing to 5.3 min.", "Our DFT code, r²SCAN relaxation, 2 runs (196 k-points, spin-polarised): 18 s (20 atoms, 6 steps) and 60 s (40 atoms, 4 steps) on 16 vCPUs (AMD EPYC).", "Our DFT code, r²SCAN single point with band energies (40 atoms, 196 k-points, bands at 59 k-points, spin-polarised): 59 s on 16 vCPUs (AMD EPYC).", "Our DFT code, r²SCAN single point (40 atoms, 49 k-points, with the density of states on a finer mesh, spin-polarised): 2.1 min on 16 vCPUs (Intel Xeon).", "Our DFT code, r²SCAN+SOC single point (40 atoms, 49 k-points, with the density of states on a finer mesh): 10 min on 16 vCPUs (Intel Xeon).", "Together these used 5.4 vCPU-hours."]}}